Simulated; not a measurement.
{"formula": "LaSb", "space_group": "Fm-3m", "property": "shifts of the vibrations at Γ with pressure", "method": {"name": "harmonic modes at Γ, from force constants by displacements in r²SCAN+rVV10, in cells with 2% less and more volume, with the shape and atoms relaxed", "program": "The DFT code, with our own scripts for the modes and their slopes", "known_error": "In our only test on a metal, Sb, the slope was nearly twice the measured one, while in 14 insulators without moments, half of 62 measured slopes, all under 10 cm⁻¹ per GPa, were met within 0.4."}, "notes": ["A Grüneisen parameter is −d ln ν/d ln V, and a slope is that times the frequency over the bulk modulus, both at zero pressure and 0 K.", "In our tests, two codes' Grüneisen parameters differed by up to 0.15 for lines above 170 cm⁻¹, and mostly by up to 0.4 for those from 90 to 150, and none under 90 was compared. For a line near 90 cm⁻¹ that pressure softens fast, they were −5.9 and −4.4.", "In our tests on 20 non-magnetic metals in r²SCAN, 1.5 times the k-points along each axis changed the highest line's Grüneisen parameter by 3% or less in 18, and by 10 and 14% in the other two.", "The k-points can move a metal's low modes far: in our tests a denser mesh raised one by half in one metal, and made a large imaginary one real in another.", "The values leave out spin–orbit coupling."], "caution": "Some of these results are doubtful; see the notes after them.", "structure": {"cell": {"a": 6.532}, "sites": [["La", "4a", 0, 0, 0], ["Sb", "4b", 0.5, 0.5, 0.5]], "relaxed_in": "r²SCAN+rVV10", "starting_structure": "a measured one from the Crystallography Open Database"}, "values": {"highest_mode_slope_cm-1_per_GPa": 4.4, "highest_mode_gruneisen_parameter": 2.1, "least_gruneisen_parameter_of_modes_from_50_cm-1": 2.1, "modes": [{"frequency_cm-1": 121, "symmetry": "T1u", "allowed_in": "infrared", "gruneisen_parameter": 2.1, "slope_cm-1_per_GPa": 4.4, "kinetic_energy_and_motion": "Sb 53%, La 47%"}], "bulk_modulus_GPa": 57}, "measured": ["Measured: bulk modulus 71.5 GPa (powder, high-pressure X-ray diffraction)."], "ground_state": {"method": "r²SCAN+rVV10", "program": "dft", "energy_above_hull_meV_per_atom": 0, "magnetic_order": "none"}, "notes_on_the_results": {"notes": ["If it's really a metal, free electrons largely hide the infrared lines.", "A separate calculation of its harmonic spectrum, by frozen waves, found no imaginary mode at its own wavevectors.", "The remaining notes are on the crystal's structure and ground state.", "Spin–orbit coupling takes the ground state's density of states at the Fermi level from 0.07 to 0.10 per eV per atom."]}, "run_times": {"this_property": ["r²SCAN+rVV10 relaxation in a fixed cell, 3 runs (2 atoms, 15×15×15 k-mesh, 1 step): 9 s each on 4 vCPUs, summing to 27 s.", "r²SCAN+rVV10 finite-difference Γ-point phonons with their ground state, 3 runs (2 atoms, 14×14×14 k-mesh): 16 to 18 s each on 16 vCPUs (AMD EPYC), summing to 52 s.", "Together these used 16 vCPU-minutes."]}}